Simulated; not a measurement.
{"material": "amorphous As₃₀Ge₁₅Sb₁₃Te₄₂", "family": "selector and phase-change alloys", "design": {"base": "Te", "second": "Ge", "second_percent": 15, "third": "As", "third_percent": 30, "fourth": "Sb", "fourth_percent": 13}, "nominal_atomic_percent": {"As": 30.0, "Ge": 15.0, "Sb": 13.0, "Te": 42.0}, "method": "One cell of this glass, which learned potentials quenched from the melt and DFT then relaxed. One cell's values scatter about the glass's. The melts were cooled under a load, which was chosen to bring six trial glasses near their measured densities. So fast a quench leaves more disorder than a real glass has, and the composition may really crystallise or unmix. The cells were relaxed in r²SCAN+rVV10 at one k-point, without spin, first by VASP and then more tightly by our DFT code, which moved this cell's atoms by up to 1.85 Å. The density, the neighbours, the spectrum and HSE06's levels are our DFT code's, of the cells as it left them. The moduli, the formation energy and any dielectric constant are VASP's, of the cells as VASP had left them. A cell counts as relaxed if no force is over 0.15 eV/Å. A learned potential proposes how the ions follow a strain or a field, and directions in which it slides are pinned. That can leave one cell's modulus a fifth too high. The moduli are Voigt's averages, an upper bound. Neighbours are counted within 0.4 Å of the sum of their covalent radii but not across four-membered rings, and their means are over the atoms. The mean bond length averages each kind of bond's median. The formation energy is from the elements' crystals and molecules, whose runs had their own cutoff and k-meshes, with no correction. The electrons' responses are plain r²SCAN's. The spectrum is our DFT code's, of independent electrons on a 2×2×2 mesh, with the empty bands raised by HSE06's shift. Tauc's line is fitted where α is 100,000 to 400,000 per cm. The index is at 1550 nm, from that spectrum alone. The index leaves out the defects' absorption, below the Tauc gap or under 0.25 eV in r²SCAN. A nearly gapless cell's index can be a fifth from the others'. In plain r²SCAN this cell's gap is 0.59 eV at Γ, but 0.43 eV on the spectrum's mesh, so a gap at Γ overstates its band gap.", "check_against_measurements": {"summary": "Against measurements on chalcogenide films and glasses, this method's mean error, and its root-mean-square error in a change, were: density 3% low and 4% (32 cases, and 1 with no value); Young's modulus 14% low and 20% (32 cases); index 7% high and 11% (18 cases); dielectric constant κ 4% high and 24% (8 cases, and 2 with no value); Tauc gap 22% low and 29% (27 cases). Over amorphous materials of all sorts, they were 1% high and 2% for 50 bond lengths, and 1% high and 13% for 53 coordination numbers. Between like materials the Tauc gap did no better than predicting no change. There were too few cases to judge dielectric constant κ. No formation energy or thermal conductivity was compared. The check didn't have our DFT code's relaxation, spectra and levels, so the errors with those are untested.", "properties": {"density": {"bar": "met", "least_change_taken_as_resolved": "10%"}, "Young's modulus": {"bar": "missed, with an error in a change of 20%, against a bar of 13% and 44% for predicting no change", "least_change_taken_as_resolved": "22%"}, "refractive index": {"bar": "missed, with an error in a change of 11%, against a bar of 3.5% and 22% for predicting no change", "least_change_taken_as_resolved": "13%"}, "mean bond length": {"bar": "missed, with an error in a change of 2.7% among films, against a bar of 2% and 22% for predicting no change", "least_change_taken_as_resolved": "4%"}, "mean coordination number": {"bar": "missed, with an error in a change of 13% (15% among films), against a bar of 10% and 69% for predicting no change", "least_change_taken_as_resolved": "17%"}}, "failed": {"Tauc gap, between like materials": "an error in a change of 29%, against a bar of 9% and 24% for predicting no change"}}, "atoms_in_the_cell": {"As": 29, "Ge": 15, "Sb": 13, "Te": 41}, "density_g_per_cm3": 5.298, "youngs_modulus_gpa": null, "mean_coordination": 2.776, "mean_bond_length_angstrom": 2.643, "formation_energy_ev_per_atom": 0.075, "refractive_index": 4.261, "tauc_gap_ev": 0.645, "bulk_modulus_gpa": null, "shear_modulus_gpa": null, "hse06_gap_between_levels_at_gamma_ev": 0.854, "failures": ["It gave no response to a field. As VASP had left it, its gap in r²SCAN is under 0.25 eV on the spectrum's finer mesh, which is too narrow for a finite field, and its response is left out."], "structure_from_the_learned_potential": {"cubic_cell_side_angstrom": 14.565, "positions_angstrom": {"As": [[7.407, 12.369, 11.378], [6.904, 0.121, 7.77], [7.638, 5.463, 12.49], [10.681, 11.8, 12.791], [8.158, 11.452, 9.166], [7.238, 10.1, 12.411], [14.392, 1.671, 5.127], [9.064, 13.617, 8.345], [13.282, 14.5, 6.488], [10.259, 5.806, 7.556], [7.939, 5.42, 4.665], [12.762, 11.258, 14.116], [1.71, 4.184, 2.99], [3.98, 11.367, 9.017], [12.361, 7.35, 14.079], [5.879, 13.148, 6.157], [3.061, 5.537, 1.365], [6.843, 3.109, 12.476], [4.441, 3.787, 12.488], [5.79, 10.004, 14.458], [7.657, 2.902, 10.112], [9.187, 10.226, 13.932], [7.909, 5.373, 10.021], [3.802, 9.605, 13.049], [11.734, 11.44, 8.953], [13.897, 5.703, 0.675], [9.933, 12.829, 6.147], [11.118, 0.24, 5.277], [10.288, 4.403, 13.807]], "Ge": [[6.104, 11.294, 7.768], [5.064, 12.645, 10.769], [7.884, 1.776, 6.223], [6.907, 5.215, 0.74], [1.34, 5.68, 4.923], [5.173, 12.375, 0.12], [10.559, 6.273, 0.763], [9.014, 7.86, 8.514], [7.892, 13.097, 4.755], [12.635, 3.773, 14.297], [14.223, 12.135, 6.507], [2.542, 7.838, 2.125], [11.49, 10.239, 11.075], [8.545, 12.066, 0.894], [0.887, 13.719, 0.066]], "Sb": [[8.677, 3.121, 0.921], [1.626, 0.39, 3.643], [3.517, 8.876, 5.856], [4.266, 1.363, 1.228], [4.884, 6.77, 9.817], [1.056, 5.997, 8.964], [14.38, 10.937, 8.901], [11.033, 0.434, 14.335], [9.74, 3.655, 3.574], [12.215, 7.169, 6.349], [3.118, 13.744, 7.971], [14.008, 1.389, 8.788], [10.64, 5.196, 10.189]], "Te": [[4.958, 0.652, 10.372], [0.396, 11.042, 2.91], [13.715, 2.749, 12.09], [7.154, 14.04, 14.399], [12.857, 10.785, 4.754], [13.879, 9.906, 12.087], [3.611, 2.668, 4.036], [3.446, 1.214, 12.696], [2.425, 8.125, 10.186], [2.099, 12.419, 5.631], [8.318, 7.396, 1.302], [5.837, 5.08, 3.144], [0.864, 13.752, 9.846], [1.597, 2.122, 7.041], [6.245, 8.928, 6.713], [7.618, 11.081, 3.128], [11.604, 5.692, 3.115], [1.453, 1.715, 0.848], [13.824, 4.811, 6.274], [3.481, 6.078, 6.406], [12.448, 2.009, 1.659], [10.613, 9.755, 7.273], [12.15, 9.28, 1.222], [3.959, 13.263, 2.246], [1.781, 9.458, 0.167], [13.422, 14.268, 12.896], [0.516, 7.892, 3.813], [13.795, 5.489, 11.176], [10.398, 2.206, 6.831], [3.876, 4.093, 9.907], [5.332, 6.779, 12.625], [7.561, 0.948, 3.747], [1.495, 5.527, 13.764], [13.578, 8.001, 8.691], [3.33, 12.356, 12.722], [10.155, 2.312, 10.739], [4.507, 9.081, 3.242], [6.778, 4.054, 6.619], [10.753, 13.046, 1.791], [13.962, 13.569, 2.309], [10.015, 8.105, 11.099]]}}, "structure_relaxed_by_dft": {"cubic_cell_side_angstrom": 14.672, "positions_angstrom": {"As": [[7.404, 12.937, 11.367], [6.955, 0.091, 7.73], [7.519, 5.046, 12.522], [10.75, 11.86, 12.762], [8.17, 11.685, 9.34], [7.102, 10.636, 12.353], [14.507, 1.389, 5.411], [9.124, 13.747, 8.366], [13.245, 14.446, 6.787], [10.502, 5.527, 7.904], [7.853, 5.451, 4.585], [12.73, 11.306, 14.207], [1.701, 4.199, 2.943], [4.122, 11.554, 9.404], [12.371, 7.413, 14.133], [5.929, 13.137, 6.217], [3.054, 5.675, 1.43], [7.064, 2.625, 12.346], [5.18, 4.252, 12.34], [5.765, 10.454, 14.459], [8.063, 2.557, 10.031], [9.081, 10.395, 13.863], [8.171, 5.038, 10.07], [3.742, 9.783, 13.216], [11.688, 11.285, 9.038], [13.944, 5.915, 0.808], [9.97, 12.756, 6.253], [11.246, 0.006, 5.284], [10.387, 4.326, 13.996]], "Ge": [[6.108, 11.408, 7.977], [5.034, 13.357, 10.803], [8.008, 1.672, 6.145], [6.95, 4.978, 0.552], [1.342, 5.598, 4.97], [5.211, 12.805, 0.002], [10.519, 6.322, 0.671], [9.136, 7.554, 8.701], [7.958, 12.988, 4.811], [12.758, 3.892, 14.615], [14.067, 12.117, 6.421], [2.545, 7.973, 2.272], [11.549, 10.121, 11.195], [8.638, 12.2, 0.855], [0.883, 13.675, 0.103]], "Sb": [[8.843, 3.058, 1.033], [1.61, 0.142, 3.797], [3.459, 8.836, 6.081], [4.294, 1.387, 1.469], [5.232, 7.696, 10.397], [1.497, 5.935, 9.138], [14.32, 10.867, 8.773], [11.201, 0.523, 14.585], [9.787, 3.8, 3.659], [12.4, 6.947, 6.62], [2.936, 13.575, 7.954], [0.273, 1.654, 9.412], [10.839, 4.981, 10.521]], "Te": [[4.603, 1.136, 9.724], [0.043, 10.941, 2.851], [13.905, 2.931, 12.407], [7.338, 14.291, 14.622], [12.682, 10.687, 4.733], [13.934, 9.9, 12.269], [3.646, 2.687, 3.981], [2.404, 2.107, 11.203], [2.59, 8.474, 9.748], [1.883, 12.192, 5.601], [8.193, 7.33, 0.921], [5.815, 5.214, 2.933], [0.765, 13.513, 9.84], [1.849, 1.924, 7.033], [6.191, 8.994, 6.967], [7.788, 11.061, 3.064], [11.481, 5.923, 3.093], [1.505, 1.543, 0.971], [14.008, 4.625, 6.347], [3.563, 5.998, 6.333], [12.617, 2.052, 1.826], [10.574, 9.561, 7.433], [11.787, 9.34, 1.074], [4.15, 13.346, 2.336], [1.81, 9.628, 0.312], [13.547, 14.423, 13.088], [0.522, 7.858, 3.974], [14.129, 5.553, 11.213], [10.503, 1.918, 6.896], [4.658, 4.978, 9.814], [4.775, 7.366, 13.2], [7.823, 0.692, 3.723], [1.449, 5.763, 14.014], [13.927, 7.906, 8.805], [3.477, 13.54, 12.888], [10.507, 2.096, 10.876], [4.503, 9.164, 3.47], [6.795, 3.888, 6.48], [10.901, 13.078, 1.758], [14.06, 13.591, 2.382], [9.922, 8.109, 11.281]]}}, "structure_as_vasp_had_left_it": {"cubic_cell_side_angstrom": 14.656, "positions_angstrom": {"As": [[7.366, 12.636, 11.378], [6.881, 0.116, 7.779], [7.809, 5.417, 12.625], [10.72, 11.836, 12.85], [8.109, 11.572, 9.23], [7.183, 10.339, 12.402], [14.427, 1.603, 5.075], [9.045, 13.71, 8.381], [13.313, 14.467, 6.39], [10.266, 5.844, 7.478], [8.023, 5.471, 4.532], [12.743, 11.313, 14.262], [1.705, 4.138, 3.045], [3.988, 11.495, 9.181], [12.449, 7.407, 14.16], [5.864, 13.215, 6.196], [3.13, 5.455, 1.464], [7.02, 3.099, 12.462], [4.685, 3.938, 12.553], [5.752, 10.258, 14.474], [7.742, 2.985, 10.057], [9.086, 10.36, 13.988], [8.158, 5.435, 10.148], [3.832, 9.382, 13.222], [11.775, 11.448, 9.087], [14.109, 5.813, 0.67], [9.888, 12.813, 6.211], [11.079, 0.136, 5.252], [10.382, 4.387, 13.915]], "Ge": [[6.051, 11.39, 7.854], [4.992, 12.949, 10.868], [7.932, 1.774, 6.26], [7.052, 5.095, 0.658], [1.341, 5.615, 5.024], [5.012, 12.587, 14.561], [10.684, 6.249, 0.796], [9.067, 7.868, 8.573], [7.882, 13.088, 4.787], [12.792, 3.833, 14.436], [14.262, 12.086, 6.513], [2.584, 7.771, 2.202], [11.581, 10.203, 11.207], [8.452, 12.273, 0.795], [0.818, 13.741, 0.014]], "Sb": [[8.895, 3.018, 0.98], [1.592, 0.267, 3.59], [3.482, 8.845, 5.964], [4.324, 1.45, 1.311], [5.092, 7.22, 10.305], [1.18, 6.037, 9.197], [14.419, 10.927, 8.96], [11.054, 0.578, 14.486], [9.882, 3.668, 3.646], [12.325, 7.142, 6.345], [3.037, 13.786, 7.995], [13.936, 1.251, 8.633], [10.844, 5.175, 10.031]], "Te": [[4.903, 0.879, 10.28], [0.327, 11.032, 2.864], [13.849, 2.838, 12.187], [7.038, 14.26, 14.393], [12.939, 10.723, 4.749], [13.965, 9.931, 12.298], [3.619, 2.597, 4.082], [3.473, 1.566, 12.591], [2.468, 8.338, 10.196], [2.036, 12.401, 5.639], [8.416, 7.246, 1.498], [5.86, 5.092, 3.021], [0.785, 13.837, 9.856], [1.545, 2.03, 6.974], [6.239, 9.015, 6.807], [7.649, 11.171, 3.041], [11.813, 5.621, 3.098], [1.473, 1.644, 0.915], [13.867, 4.747, 6.352], [3.502, 6.03, 6.462], [12.643, 1.964, 1.705], [10.755, 9.744, 7.379], [11.993, 9.313, 1.188], [4.073, 13.374, 2.223], [1.876, 9.433, 0.273], [13.472, 14.439, 12.952], [0.574, 7.848, 3.923], [14.142, 5.663, 11.511], [10.462, 1.946, 7.02], [4.218, 4.534, 10.026], [5.501, 7.136, 13.116], [7.756, 0.854, 3.787], [1.639, 5.583, 13.862], [13.763, 8.049, 8.663], [3.145, 12.863, 12.745], [10.202, 2.348, 10.732], [4.55, 9.003, 3.382], [6.857, 4.055, 6.559], [10.69, 13.181, 1.726], [13.956, 13.606, 2.297], [10.062, 8.136, 11.195]]}}, "electronic_dielectric_constant": null, "static_dielectric_constant": null, "notes_on_the_results": {"why_null": "Values of youngs_modulus_gpa, bulk_modulus_gpa and shear_modulus_gpa that aren't known to be sound are left out."}, "run_times": ["melt and quench on a learned NEP in LAMMPS, and an anneal on PET-MAD-S 1.6, 6 runs (98 to 102 atoms): 833 to 956 s each on 4 vCPUs (AMD EPYC).", "r²SCAN+rVV10 relaxation in our DFT code, 6 runs (98 to 102 atoms): 79 to 382 s each on 8 vCPUs (AMD EPYC).", "r²SCAN optical spectrum and HSE06 levels in our DFT code, 6 runs (98 to 102 atoms): 111 to 166 s each on 16 vCPUs (AMD EPYC)."]}